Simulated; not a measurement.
{"material": "amorphous Si₃₂As₂₄Se₄₄", "nominal_atomic_percent": {"As": 24.0, "Se": 44.0, "Si": 32.0}, "how_its_cells_were_made": "A learned potential (a NEP) cooled 6 melts of about 100 atoms (starting temperature 1200 K) at 0.7 K/ps, under 0.3 GPa, and another, PET-MAD, annealed them. VASP, in r²SCAN+rVV10 without spin, then relaxed each glass's atoms and volume at 0 K. The melts were cooled under a load, which was chosen to bring six trial glasses near their measured densities. So fast a quench leaves more disorder than a real glass has, and the composition may really crystallise or unmix.", "cell": "Number 6 of 6. One cell's values scatter about the glass's.", "atoms_in_the_cell": {"As": 24, "Se": 44, "Si": 32}, "structure": {"method": "A learned potential's quench, last relaxed in r²SCAN+rVV10 by our DFT code.", "cubic_cell_side_angstrom": 13.994, "positions_angstrom": {"As": [[6.99, 7.37, 6.05], [0.62, 2.47, 2.46], [9.15, 13.82, 10.45], [6.43, 13.73, 4.46], [6.49, 12.38, 12.84], [7.33, 5.22, 4.69], [10.21, 2.82, 10.61], [8.88, 12.51, 12.47], [8.85, 0.08, 4.06], [8.98, 8.69, 6.52], [6.04, 9.89, 4.38], [8.06, 4.06, 10.54], [10.57, 6.81, 6.31], [12.97, 5.47, 2.13], [3.91, 3.12, 3.86], [5.6, 6.31, 3.28], [3.27, 13.47, 5.66], [9.81, 6.22, 8.66], [6.77, 0.02, 10.15], [6.65, 12.57, 6.63], [8.14, 4.45, 8.08], [4.0, 6.42, 10.4], [6.37, 7.01, 10.22], [4.45, 10.11, 11.51]], "Se": [[1.31, 7.8, 8.33], [0.2, 9.28, 11.55], [12.28, 0.03, 8.72], [11.68, 3.3, 6.99], [4.29, 4.76, 0.11], [9.03, 1.27, 7.5], [0.8, 4.64, 13.04], [3.38, 1.13, 0.18], [9.58, 5.08, 3.62], [6.96, 2.03, 13.23], [12.33, 8.34, 6.91], [0.51, 1.79, 11.11], [1.62, 2.58, 7.48], [10.44, 11.79, 6.79], [7.54, 10.64, 9.23], [3.31, 8.03, 12.0], [1.2, 9.43, 1.12], [4.54, 9.39, 7.8], [4.34, 5.56, 7.15], [11.6, 9.59, 13.87], [13.63, 1.23, 0.63], [7.81, 11.98, 1.56], [6.95, 3.01, 2.31], [11.27, 5.92, 12.56], [3.98, 11.87, 2.03], [12.73, 12.73, 12.33], [5.3, 8.73, 0.69], [8.82, 8.47, 2.5], [0.53, 5.3, 5.59], [13.8, 11.44, 6.23], [13.45, 5.06, 9.4], [4.35, 2.72, 10.99], [5.36, 2.23, 7.19], [10.89, 10.1, 10.13], [11.96, 0.59, 4.75], [10.49, 2.84, 0.75], [1.36, 5.94, 2.32], [11.45, 11.33, 3.15], [1.41, 12.64, 9.41], [7.95, 5.72, 0.24], [8.23, 8.9, 12.5], [0.67, 12.76, 2.94], [1.56, 8.75, 4.79], [12.36, 7.69, 2.98]], "Si": [[0.14, 0.73, 4.03], [8.87, 10.59, 11.11], [13.46, 2.77, 12.91], [12.29, 10.49, 11.88], [6.3, 10.03, 13.02], [11.23, 3.63, 12.68], [6.55, 8.4, 2.58], [6.84, 0.62, 7.84], [13.8, 4.03, 7.38], [4.75, 2.69, 13.25], [8.88, 13.35, 6.29], [2.9, 1.63, 2.41], [11.97, 12.31, 5.18], [1.27, 0.73, 6.14], [13.64, 8.53, 13.66], [9.19, 11.77, 3.47], [11.31, 4.37, 9.0], [0.13, 13.27, 7.6], [6.59, 2.2, 10.99], [6.12, 4.98, 1.42], [5.77, 9.26, 9.73], [8.84, 4.16, 1.65], [0.62, 8.02, 2.84], [3.54, 7.38, 8.3], [6.04, 11.82, 3.02], [4.6, 1.4, 5.17], [13.68, 13.72, 10.49], [6.46, 6.15, 7.99], [0.36, 7.45, 6.29], [2.83, 13.42, 3.29], [13.2, 6.15, 13.83], [8.44, 9.75, 4.4]]}}, "density": {"method": "The volume that VASP's r²SCAN+rVV10 gave after the learned potential's quench.", "known_error": "It was about 4% under the measured density in 32 chalcogenide glasses and films.", "g_per_cm3": 3.74}, "thermal_conductivity": {"method": "Calculated by the harmonic theory of Allen and Feldman, in r²SCAN+rVV10 without spin, by our plane-wave PAW DFT code. That relaxed the cell's atoms again at its volume, to 0.003 eV/Å, and found its force constants by perturbation theory, at 300 eV and Γ. They were interpolated to 4×4×4 wavevectors. The long-ranged forces of the Born charges are left out in this cell, where the filled and empty levels at that k-point, which may be a defect's, lie within 0.5 eV, and the levels there are smeared by 0.05 eV. A mode's diffusivity sums its couplings to the others by the heat flux, and we gave that sum's delta function a Gaussian's standard deviation of 0.53 meV, which is four spacings of the lower half of the modes. The modes have Bose–Einstein statistics, and the structure is frozen at every temperature. Anharmonicity, the long free paths of sound waves, any electrons' heat and a film's interfaces are left out.", "known_error": "It usually reads low, and it failed its check on changes. For about 35 chalcogenide glasses and films at room temperature, it gave a median of about 0.75 of the measured value, and 0.6 to 1.15 for eight in ten. Most bulk selenides read about 0.7, as did Ge₂Sb₂Te₅, the best-measured film, while one laboratory's films and two Te-rich glasses mostly read high. It followed the changes among bulk Ge–Ga–Se glasses, but among like tellurides it did worse than assuming none. Other temperatures are unchecked, and many such glasses soften or crystallise below 600 K.", "at_300_k_w_per_m_k": 0.188, "along_x_y_and_z_at_300_k_w_per_m_k": [0.175, 0.174, 0.214], "by_temperature_w_per_m_k": {"100 K": 0.154, "150 K": 0.17, "200 K": 0.179, "250 K": 0.184, "300 K": 0.188, "400 K": 0.191, "500 K": 0.193, "600 K": 0.194}}, "run_times": ["r²SCAN+rVV10 relaxation, perturbation theory and Allen–Feldman sums in our DFT code (100 atoms): 602 s on 16 vCPUs (AMD EPYC)."]}